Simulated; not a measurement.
{"formula": "PdPtAg4", "space_group": "Pmmm", "property": "Bader charges", "method": {"name": "r²SCAN, with Bader's analysis of the density", "program": "our DFT code", "known_error": "In our tests on over 100 crystals, our DFT code's and VASP's mean charges of an element differed by 0.01 e in the median, and by about 0.3 e at most, in perchlorates, where our DFT code's match a calculation with all the electrons."}, "notes": ["Sites are numbered by element in the order of the structure's list, and are given only where an element's atoms differ by 0.05 e or more.", "A Bader charge is not an oxidation state: in a salt it's usually smaller, and in an alloy it also counts how the atoms share the space.", "Our own script averages the atoms' charges, and gives any maximum of the density on a bond between two like atoms of a non-metal or metalloid to those atoms.", "Electrons between the atoms, as in an electride, count as an atom's unless the density has a maximum there.", "The values leave out spin–orbit coupling."], "values": {"mean_charges_e": {"Pd": -0.19, "Pt": -0.4, "Ag": 0.15}, "charges_of_unlike_sites_e": {"Ag1": 0.17, "Ag2": 0.12}, "mean_basin_volumes_Å3": {"Pd": 16.9, "Pt": 18.8, "Ag": 15.7}}, "structure": {"cell": {"a": 2.833, "b": 4.079, "c": 8.529}, "sites": [["Pd", "1a", 0, 0, 0], ["Pt", "1h", 0.5, 0.5, 0.5], ["Ag", "2q", 0, 0, 0.3344], ["Ag", "2t", 0.5, 0.5, 0.1645]], "relaxed_in": "r²SCAN", "starting_structure": "a calculated one from the Alexandria database"}, "ground_state": {"method": "r²SCAN", "program": "our DFT code", "energy_above_hull_meV_per_atom": 35, "magnetic_order": "none"}, "run_times": {"this_property": ["Our DFT code, r²SCAN single point with Bader charges (6 atoms, 864 k-points): 27 s on 4 vCPUs (AMD EPYC)."]}}